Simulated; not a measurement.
{"formula": "Y3Ni2Sn7", "space_group": "Cmmm", "property": "Bader charges", "method": {"name": "r²SCAN, with Bader's analysis of the density", "program": "our DFT code", "known_error": "In our tests on over 100 crystals, our DFT code's and VASP's mean charges of an element differed by 0.01 e in the median, and by about 0.3 e at most, in perchlorates, where our DFT code's match a calculation with all the electrons."}, "notes": ["Sites are numbered by element in the order of the structure's list, and are given only where an element's atoms differ by 0.05 e or more.", "A Bader charge is not an oxidation state: in a salt it's usually smaller, and in an alloy it also counts how the atoms share the space.", "Our own script averages the atoms' charges, and gives any maximum of the density on a bond between two like atoms of a non-metal or metalloid to those atoms.", "Electrons between the atoms, as in an electride, count as an atom's unless the density has a maximum there.", "The values leave out spin–orbit coupling."], "values": {"mean_charges_e": {"Y": 1.6, "Ni": -0.64, "Sn": -0.5}, "charges_of_unlike_sites_e": {"Sn1": -0.56, "Sn2": -0.88, "Sn3": -0.32, "Sn4": -0.28}, "mean_basin_volumes_Å3": {"Y": 17.7, "Ni": 16.2, "Sn": 27.5}}, "structure": {"cell": {"a": 4.566, "b": 27.055, "c": 4.496}, "sites": [["Y", "2a", 0, 0, 0], ["Y", "4j", 0, 0.3153, 0.5], ["Ni", "4i", 0, 0.1288, 0], ["Sn", "2c", 0.5, 0, 0.5], ["Sn", "4i", 0, 0.2188, 0], ["Sn", "4i", 0, 0.41, 0], ["Sn", "4j", 0, 0.0889, 0.5]], "relaxed_in": "r²SCAN", "starting_structure": "a calculated one from the Alexandria database"}, "ground_state": {"method": "r²SCAN", "program": "our DFT code", "energy_above_hull_meV_per_atom": 55, "magnetic_order": "none"}, "run_times": {"this_property": ["Our DFT code, r²SCAN single point with Bader charges (12 atoms, 324 k-points): 19 s on 16 vCPUs (Intel Xeon)."]}}